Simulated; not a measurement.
{"formula": "YNiSb", "space_group": "P6_3/mmc", "property": "Bader charges", "method": {"name": "r²SCAN, with Bader's analysis of the density", "program": "our DFT code", "known_error": "In our tests on over 100 crystals, our DFT code's and VASP's mean charges of an element differed by 0.01 e in the median, and by about 0.3 e at most, in perchlorates, where our DFT code's match a calculation with all the electrons."}, "notes": ["A Bader charge is not an oxidation state: in a salt it's usually smaller, and in an alloy it also counts how the atoms share the space.", "Our own script averages the atoms' charges, and gives any maximum of the density on a bond between two like atoms of a non-metal or metalloid to those atoms.", "Electrons between the atoms, as in an electride, count as an atom's unless the density has a maximum there.", "The values leave out spin–orbit coupling."], "structure": {"cell": {"a": 4.293, "c": 7.922}, "sites": [["Y", "2a", 0, 0, 0], ["Ni", "2c", "1/3", "2/3", 0.25], ["Sb", "2d", "1/3", "2/3", 0.75]], "relaxed_in": "r²SCAN", "starting_structure": "a calculated one from the Open Quantum Materials Database"}, "values": {"mean_charges_e": {"Y": 1.72, "Ni": -0.67, "Sb": -1.06}, "mean_basin_volumes_Å3": {"Y": 16.0, "Ni": 18.0, "Sb": 29.2}}, "ground_state": {"method": "r²SCAN", "program": "our DFT code", "energy_above_hull_meV_per_atom": 91, "magnetic_order": "none"}, "notes_on_the_results": {"notes": ["The remaining notes are on the crystal's structure and ground state.", "The crystal lies 91 meV per atom above another structure of this formula, a measured one (COD 1523479) in space group F-43m."]}, "run_times": {"this_property": ["Our DFT code, r²SCAN single point with Bader charges (6 atoms, 1,008 k-points): 29 s on 4 vCPUs (Intel Xeon)."]}}